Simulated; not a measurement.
{"formula": "La2TeF4", "space_group": "R-3m", "property": "surface energy and band edges", "of": {"face": "(0 0 0 1)", "termination": "F, with F at 0.92 Å and La at 1.09 Å beneath it as cut"}, "method": {"name": "r²SCAN on a slab, with HSE06 for the band edges that are marked so", "program": "dft", "known_error": "In our tests on ten faces, ionisation energies were on average 0.4 eV off in HSE06 and 0.8 in r²SCAN, and up to 1.1 and 1.7 too low (MgO), and seven faces' affinities 0.3 and 0.4 eV off on average, and up to 0.9 and 1.2; the surface energy is untested."}, "notes": ["The cut breaks 12.9 La–F (2.42 Å) bonds per nm², for the two new faces together.", "The slab is bare and stoichiometric. A learned potential (PET-OMat) chose its cut and starting positions, from which r²SCAN relaxed it, with its middle held. A reconstruction may have been missed.", "The remaining notes are on the crystal's structure and ground state.", "The gap of a halide in r²SCAN is typically 25 to 35% too narrow, by our tests.", "With spin–orbit coupling a gap in r²SCAN is usually too narrow, so it needn't be nearer the real one than the gap without."], "values": {"surface_energy_J_per_m2": 0.68, "ionisation_energy_eV": 4.04, "electron_affinity_eV": 1.64, "ionisation_energy_hse06_eV": 4.21, "electron_affinity_hse06_eV": 0.99, "gap_at_face_eV": 2.4, "tensile_surface_stress_averaged_over_directions_N_per_m": 2.2, "outer_atoms_move_out_from_slab_middle_A": {"F": -0.09}}, "structure": {"cell": {"a": 4.229, "c": 24.536}, "sites": [["La", "6c", 0, 0, 0.2384], ["Te", "3a", 0, 0, 0], ["F", "6c", 0, 0, 0.1396], ["F", "6c", 0, 0, 0.4356]], "relaxed_in": "r²SCAN", "starting_structure": "a calculated one from the Alexandria database", "slab": {"atoms": 21, "thickness_A": 24.5, "surface_cell": {"a": 4.23, "b": 4.23, "gamma": 120.0}}}, "ground_state": {"method": "r²SCAN", "program": "dft", "energy_above_hull_meV_per_atom": 0, "magnetic_order": "none"}, "notes_on_the_results": {"notes": ["The values leave out spin–orbit coupling, which takes the crystal's gap from 2.40 to 2.16 eV, and can move both band edges."]}, "run_times": {"this_property": ["The learned potential PET-OMat, first guess at the structure, which DFT may not use (7 atoms): 11 s on 4 vCPUs (Intel Xeon).", "The learned potential PET-OMat, screening and relaxations of candidate slabs, 3 runs (at most 128 atoms): from 32 s (1 face) to 3.9 min (13 faces) on 16 vCPUs (AMD EPYC), summing to 5.1 min.", "r²SCAN relaxation in a fixed cell, 4 runs (8 k-points, cell with vacuum): from 14 s (28 atoms, 5 steps) to 21 s (28 atoms, 6 steps) on 16 vCPUs, summing to 71 s.", "r²SCAN relaxation in a fixed cell, 2 runs (16 k-points, cell with vacuum): 13 s (14 atoms, 5 steps) and 15 s (21 atoms, 2 steps) on 4 vCPUs (AMD EPYC).", "r²SCAN single point, 10 runs: from 6 s (7 atoms, 75 k-points) to 47 s (28 atoms, 15 k-points, cell with vacuum) on 4 vCPUs (AMD EPYC), summing to 2.9 min.", "r²SCAN single point, 2 runs (42 atoms, 15 k-points, cell with vacuum): 13 to 17 s each on 16 vCPUs (AMD EPYC).", "r²SCAN single point with band energies, 3 runs (cell with vacuum): from 10 s (21 atoms, 25 k-points, bands at 16 k-points) to 70 s (42 atoms, 15 k-points, bands at 32 k-points) on 16 vCPUs, summing to 1.9 min.", "r²SCAN single point with band energies, 2 runs (7 atoms, bands at 1 k-point): 5 s (100 k-points) and 5 s (50 k-points) on 4 vCPUs (AMD EPYC).", "HSE06 single point with band energies (7 atoms, 100 k-points, bands at 2 k-points): 14 s on 16 vCPUs (AMD EPYC).", "HSE06 single point, 3 runs (cell with vacuum): from 34 s (14 atoms, 9 k-points) to 40 s (28 atoms, 6 k-points) on 16 vCPUs, summing to 1.8 min.", "Together these used 3.1 vCPU-hours.", "These runs were for 3 cuts of its faces together."]}}